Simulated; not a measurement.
{"formula": "C5H3ClCuN2O2", "space_group": "Pbcm", "property": "relaxed structure and formation energy", "method": {"name": "r²SCAN+rVV10", "program": "dft", "known_error": "On molecular and organic crystals with hydrogen in our tests, none with a Hubbard U, it put 14 formation energies 0.1 eV per atom below their measured enthalpies, and made volumes 5% too small, on average. Its competing phases and elements may have used any of our builds. Put on one zero, their energies agreed within 0.13 meV per atom in nine of ten, but about one magnetic run in fifty ended in another state."}, "notes": ["The hull is built from a list of measured and predicted phases of these elements, in the same method. Most of those were relaxed by a learned potential and then loosely by DFT, which in a few left the potential's cell as it was.", "In our tests the cohesive energies of 22 transition metals missed by 0.4 eV per atom on average, and a compound carries its elements' errors in proportion.", "The formation energy leaves out zero-point energy, which matters with so much hydrogen.", "An organic compound can lie far above the hull and still keep, since its bonds change only over high barriers.", "The groups are judged by their atoms' distances, and leave out bonds to metals.", "A label such as C1 counts that element's sites, in the structure's order.", "The formation energy is relative to fcc Cu, graphite, O₂ molecules, N₂ molecules, H₂ molecules and Cl₂ molecules.", "Our list of phases has no other structure of this formula, so none was compared.", "r²SCAN binds monovalent Cu in oxides too weakly against divalent Cu and the metal, by about 0.1 eV for each Cu atom in our test against measurement. So it makes Cu₂O unstable against CuO and Cu, though the real one is stable. r²SCAN binds monovalent Cu in halides too weakly against divalent Cu and the metal, by 0.3 to 0.5 eV for each Cu atom in our tests against measurement. So it makes the real CuCl, CuBr and CuI unstable, and halides with less Cu too stable.", "Without a U, the gap in r²SCAN+rVV10 of a compound with moments on an open d shell can be several times too narrow.", "r²SCAN+rVV10 can choose the wrong magnetic order, or give one to a crystal that really has none."], "values": {"formation_energy_eV_per_atom": -0.351, "energy_above_hull_meV_per_atom": 200, "cohesive_energy_eV_per_atom": 5.09, "band_gap_eV": 0.72, "gap_is_direct": false, "least_direct_gap_eV": 0.76, "density_g_per_cm3": 2.33, "volume_Å3_per_atom": 11.3, "magnetic_order": "antiferromagnetic", "kind_of_order_is_decided_in_this_method": true, "net_moment_μB_per_formula_unit": 0.0, "covalent_groups_of_non_metals_per_formula_unit": {"C5H3N2O2": 1}, "dimensions_of_bonding": 2, "is_polar": false, "nearest_neighbours_Å": {"C–H": 1.08, "C–O": 1.26, "C–N": 1.33, "Cu–N": 1.94, "Cu–Cl": 2.61}, "neighbours": {"Cu": "2 N at 1.94 Å, 2 O at 2.07 Å and 2 Cl at 2.61 Å [CuN₂O₂Cl₂ octahedron, angles 84 to 96°]", "C1": "2 N at 1.33 Å (124° apart) and 1 C at 1.50 Å", "C2": "2 O at 1.26 Å (127° apart) and 1 C at 1.50 Å", "C3": "1 H at 1.08 Å and 2 C at 1.38 Å (C–C–C 118°)", "C4": "1 H at 1.08 Å, 1 N at 1.34 Å and 1 C at 1.38 Å (N–C–C 120°)", "O": "1 C at 1.26 Å and 1 Cu at 2.07 Å (C–O–Cu 111°)", "N": "2 C at 1.33 and 1.34 Å (118° apart) and 1 Cu at 1.94 Å", "H1 and H2": "1 C at 1.08 Å", "Cl": "2 Cu at 2.61 Å (126° apart)"}, "shortest_distances_of_other_pairs_Å": {"Cu–C": 2.72}, "lowest_mixture_of_other_formulas": [{"formula": "NH4Cl", "space_group": "P-43m", "share_of_atoms": 0.321, "formation_energy_eV_per_atom": -0.706, "structure_is_from": "the Materials Project"}, {"formula": "C", "share_of_atoms": 0.286}, {"formula": "CO2", "space_group": "Pa-3", "share_of_atoms": 0.214, "formation_energy_eV_per_atom": -1.384, "structure_is_from": "the Materials Project"}, {"formula": "N2", "space_group": "P4_2/mnm", "share_of_atoms": 0.089, "formation_energy_eV_per_atom": -0.047, "structure_is_from": "the Materials Project"}, {"formula": "Cu", "share_of_atoms": 0.058}, {"formula": "Cu3Cl4", "space_group": "I-42m", "share_of_atoms": 0.031, "formation_energy_eV_per_atom": -0.725, "structure_is_from": "OQMD"}], "energy_above_that_mixture_meV_per_atom": 200}, "measured": ["Measured at 298 K: a = 6.549 Å, b = 9.428 Å and c = 10.642 Å (Suárez-Varela et al., Inorganic Chemistry, 2008; COD 4305661). The relaxed volume is 3.7% smaller. In the measured cell, the relaxed fractional coordinates put every atom but H within 0.07 Å of its measured place, and every H within 0.20 Å. A measured place of H is often rough, above all where it was found with X-rays, which hardly see H and put it too near the atom that it is bonded to.", "Measured: volume 11.73 Å³/atom (298 K, diffraction)."], "structure": {"cell": {"a": 6.418, "b": 9.335, "c": 10.562}, "sites": [["Cu", "4a", 0, 0, 0], ["C", "4d", 0.0931, 0.029, 0.25], ["C", "4d", 0.1173, 0.4588, 0.25], ["C", "4d", 0.4676, 0.1525, 0.25], ["C", "8e", 0.3682, 0.1188, 0.1376], ["O", "8e", 0.196, 0.0669, 0.6436], ["N", "8e", 0.1802, 0.0573, 0.139], ["H", "4d", 0.381, 0.7033, 0.25], ["H", "8e", 0.4389, 0.1395, 0.0462], ["Cl", "4c", 0.8166, 0.25, 0]], "relaxed_in": "r²SCAN+rVV10", "before_relaxation": {"source": "a measured one from the Crystallography Open Database", "space_group": "Pbcm", "cell": {"a": 6.549, "b": 9.428, "c": 10.642}, "sites": [["Cu", "4a", 0, 0, 0], ["C", "4d", 0.0977, 0.031, 0.25], ["C", "4d", 0.1112, 0.4603, 0.25], ["C", "4d", 0.4638, 0.1518, 0.25], ["C", "8e", 0.3671, 0.1187, 0.1392], ["O", "8e", 0.1868, 0.0648, 0.6447], ["N", "8e", 0.1814, 0.0583, 0.1398], ["H", "4d", 0.4088, 0.6953, 0.25], ["H", "8e", 0.4308, 0.1384, 0.0631], ["Cl", "4c", 0.8166, 0.25, 0]]}}, "notes_on_the_results": {"notes": ["DFT reaches this structure both by itself and after a learned potential has taken the relaxation's first steps. No distortion of lower symmetry was looked for, except any that an order of spins or orbitals brings, so the crystal may be unstable against one.", "Through its 2 O, 2 N and 2 Cl, Cu shares corners with 2 Cu (Cu–Cl–Cu 126°). That count leaves out C.", "The strongest bonds, judged by their lengths, form layers, and the shortest contact between those is H–Cl at 2.68 Å. Between atoms other than H it is C–O at 3.18 Å.", "The relaxed crystal is itself among the listed phases, and the Materials Project or the COD lists a sample in its space group.", "The band gap is indirect, from the zone-boundary point k = (0.5, 0, 0) to the zone-boundary point k = (0.5, 0, 0.5). At their nearest, the two edges' k-points lie 0.30 Å⁻¹ apart. The least direct gap lies at the zone-boundary point k = (0.5, 0, 0.5). Here k is in the reciprocal axes of the conventional cell."]}, "run_times": {"relaxation_and_ground_state": ["The learned potential PET-MAD, first guess at the structure, which DFT may not use (56 atoms): 17 s on 4 vCPUs (AMD EPYC).", "r²SCAN+rVV10 single point, 25 runs: from 9 s (56 atoms, 24 k-points, light settings) to 46 s (112 atoms, 16 k-points, spin-polarised, light settings) on 16 vCPUs (AMD EPYC), summing to 10 min.", "r²SCAN+rVV10 relaxation, 5 runs (56 atoms, spin-polarised): from 33 s (60 k-points, 2 steps) to 99 s (45 k-points, 11 steps) on 16 vCPUs (AMD EPYC), summing to 5.1 min.", "r²SCAN+rVV10 single point with band energies, 2 runs (56 atoms, 60 k-points, spin-polarised): 68 s (bands at 29 k-points) and 88 s (bands at 97 k-points) on 16 vCPUs (AMD EPYC).", "Together these used 4.8 vCPU-hours."]}}